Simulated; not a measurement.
{"formula": "C2H4BrN3", "space_group": "P2_1/c", "property": "refractive index and optical absorption", "method": {"name": "r²SCAN+rVV10 by independent particles, moved to HSE06's gap, without excitons, local fields, phonons or spin–orbit coupling", "program": "dft", "known_error": "In our tests on three crystals of molecules or rare-gas atoms the refractive index was 6 to 9% too high, partly because their relaxed cells are denser than the measured ones."}, "notes": ["Local fields, which are strong in a molecule or a molecular ion, would lower the index most along its bonds, and can halve the birefringence.", "The onsets rest on HSE06's gap, which is too narrow in such crystals, and leave out excitons, which lower a real edge and so take back much of that error, or reverse it. In our two tests, that gap lay 0.3 and 0.4 eV above the measured edge of absorption.", "Coordinates of k are in the reciprocal axes of the conventional cell.", "The remaining notes are on the crystal's structure and ground state.", "In a crystal of molecules, the gap in r²SCAN+rVV10 was typically 35 to 45% narrower than by G₀W₀ in our tests."], "caution": "Some of these results are doubtful; see the notes after them.", "structure": {"cell": {"a": 4.832, "b": 10.167, "c": 9.741, "beta": 104.56}, "sites": [["C", "4e", 0.0112, 0.176, 0.117], ["C", "4e", 0.1647, 0.6485, -0.0022], ["H", "4e", 0.0615, 0.0971, 0.1928], ["H", "4e", 0.2633, 0.1377, 0.9712], ["H", "4e", 0.2862, 0.7042, 0.8113], ["H", "4e", 0.2908, 0.5609, 0.0285], ["N", "4e", 0.0161, 0.1946, 0.4345], ["N", "4e", 0.1233, 0.196, 0.0087], ["N", "4e", 0.1737, 0.7261, 0.8857], ["Br", "4e", 0.4647, 0.063, 0.7955]], "relaxed_in": "r²SCAN+rVV10", "starting_structure": "a measured one from the Crystallography Open Database"}, "values": {"refractive_index_at_long_wavelengths": 1.71, "electronic_permittivity": 2.92, "refractive_index_at_589_nm": 1.74, "refractive_index_at_589_nm_by_polarisation": {"at 45° from a": 1.62, "along b": 1.73, "at 30° from c": 1.84}, "birefringence_at_long_wavelengths": 0.206, "birefringence_at_589_nm": 0.22, "abbe_number": 39, "onset_of_direct_absorption_at_1_per_μm_eV": 5.38, "onset_above_band_gap_eV": 0.09, "onset_of_direct_absorption_at_10_per_μm_eV": 5.52, "direct_absorption_at_589_nm_per_μm": 0, "efficiency_of_an_ideal_solar_cell_0.5_μm_thick_by_direct_absorption_percent": 0.0}, "ground_state": {"method": "r²SCAN+rVV10", "program": "dft", "energy_above_hull_meV_per_atom": 216, "magnetic_order": "none"}, "notes_on_the_results": {"notes": ["Every transition is moved up by 0.96 eV, which makes the least direct gap 5.30 eV, as in HSE06. That is also its band gap, to within 0.02 eV.", "The transition across r²SCAN+rVV10's least direct gap, at the zone-boundary point k = (0.5, 0, 0), is forbidden or nearly so: its Kane energy 2|p|²/m is under 0.01 eV. The first transition at that point whose mean Kane energy is 1 eV or more lies 2.04 eV higher.", "The polarisations' onsets lie close together: their spread, from where one reaches 1 per μm to where all do, is 0.03 eV.", "Up to 12 eV, the mean ε₂, smoothed by 0.1 eV, has peaks of 1.4 at 5.7 eV, 4.5 at 7.3 eV, 4.3 at 8.6 eV and 3.1 at 10.3 eV.", "Spin–orbit coupling, which is left out, narrows the band gap by 0.09 eV, and may move the onsets by as much.", "The remaining notes are on the crystal's structure and ground state.", "Its volume ends 5% smaller than in the measured structure from which it began. The calculation leaves out thermal and zero-point expansion."]}, "run_times": {"this_property": ["HSE06 single point with band energies (40 atoms, 12 k-points, bands at 9 k-points): 22 s on 16 vCPUs (AMD EPYC).", "r²SCAN+rVV10 single point with independent-particle optics (40 atoms, 45 k-points, 174 bands, k·p interpolation between the k-points): 29 s on 16 vCPUs (AMD EPYC).", "r²SCAN+rVV10 single point with independent-particle optics (40 atoms, 45 k-points, 1 k-point for the optics, 64 empty bands): 19 s on 16 vCPUs (Intel Xeon).", "Together these used 19 vCPU-minutes."]}}